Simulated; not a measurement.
{"formula": "PrCr2B6", "space_group": "Immm", "property": "electric field gradients and quadrupole couplings", "method": {"name": "r²SCAN", "program": "our DFT code", "known_error": "In our tests on 74 crystals, none a known magnet or with a U, 83 quadrupole couplings lay typically 10% from the measured ones, but small ones can be far off, and in four salts with nearly degenerate d orbitals Fe's Mössbauer splittings were mostly 1.6 to 3 times too large."}, "notes": ["The gradients are for atoms at rest. Vzz is the tensor's principal value of largest size. A coupling is the size of eQVzz/h, for the isotope's tabulated quadrupole moment Q (Stone, IAEA, INDC(NDS)-0833, 2021). A site's number counts its element's sites in the structure's order.", "The gradients are those of the magnetic state, whose order, uneven filling of the orbitals or slight distortion can give a site a gradient or an asymmetry that the structure's symmetry forbids. Where it makes a site's atoms differ, the largest is given. An NQR line leaves out the hyperfine field of that order, which would split it.", "In our tests on five metals of lanthanides with 4f in the core, each relaxed in both codes, our DFT code's and VASP's gradients at atoms other than the lanthanide and Pt differed by up to a quarter, and small ones and their asymmetries by more.", "Any hyperfine field from the 4f moments of Pr is left out.", "The remaining notes are on the crystal's structure and ground state.", "Pr is calculated as trivalent, with its 4f electrons held in the core, so their moment and levels are left out. Its PAW file is pslibrary's, regenerated with an added f projector that was set by agreement with VASP.", "r²SCAN puts the magnetic metals Cr, Fe and Co too low in energy beside many of their compounds, so one that has been made can seem unstable, most of all where that element is among its competing phases.", "r²SCAN can give a metal moments that are too large, or that the real one lacks, and can choose the wrong order."], "caution": "Some of these results are doubtful; see the notes after them.", "structure": {"cell": {"a": 3.126, "b": 6.643, "c": 8.335}, "sites": [["Pr", "2a", 0, 0, 0], ["Cr", "4j", 0.5, 0, 0.3453], ["B", "4h", 0, 0.1374, 0.5], ["B", "8l", 0, 0.2337, 0.3022]], "relaxed_in": "r²SCAN", "starting_structure": "a calculated one from the Materials Project"}, "values": {"sites": {"Pr": {"Vzz_1e21_V_per_m2": null}, "Cr": {"Vzz_1e21_V_per_m2": 3.52, "asymmetry": 0.47, "isotope": "53Cr", "quadrupole_coupling_size_MHz": 12.8, "highest_NQR_line_MHz": 6.62}, "B1": {"Vzz_1e21_V_per_m2": -0.36, "asymmetry": 0.43, "Vzz_axis": "along c", "isotope": "11B", "quadrupole_coupling_size_MHz": 0.35, "highest_NQR_line_MHz": 0.18}, "B2": {"Vzz_1e21_V_per_m2": 0.76, "asymmetry": 0.75, "Vzz_axis": "at 63° to its shortest bond (to B)", "isotope": "11B", "quadrupole_coupling_size_MHz": 0.742, "highest_NQR_line_MHz": 0.404}}}, "ground_state": {"method": "r²SCAN", "program": "our DFT code", "energy_above_hull_meV_per_atom": 27, "magnetic_order_without_4f_moments": "antiferromagnetic"}, "notes_on_the_results": {"notes": ["In 10²¹ V/m², Vzz comes out as +8.99 (asymmetry 0.77) at Pr. That isn't given as a value, since the 4f electrons are frozen as a round shell, which leaves out their own gradient.", "By Löwdin's projections, B1's p orbital along the axis of Vzz holds 0.87 electrons, and the two across it 0.86 each on average; B2's p orbital along the axis of Vzz holds 0.80 electrons, and the two across it 0.88 each on average. These counts move charge from anions to cations, so they compare only between sites with like neighbours, and to about 0.03 electron. In our tests an imbalance of under 0.2 electron followed the gradient poorly.", "At Cr, a coarser mesh of k-points may change the gradient by up to a quarter, or by 0.04 × 10²¹ V/m² where it is small."]}, "run_times": {"this_property": ["Our DFT code, r²SCAN single point with electric field gradients, 2 runs (18 atoms, spin-polarised): 28 s (504 k-points) and 63 s (1,152 k-points) on 16 vCPUs (AMD EPYC).", "Our DFT code, r²SCAN single point (18 atoms, 504 k-points, spin-polarised): 35 s on 16 vCPUs (AMD EPYC).", "Together these used 34 vCPU-minutes."]}}